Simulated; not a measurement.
{"formula": "Sr2CuO2Cl2", "space_group": "I4/mmm", "property": "band gap", "method": {"name": "HSE06, without phonons or spin–orbit coupling", "program": "dft", "known_error": "In our tests on nine magnetic oxides of copper, HSE06's gap was always wider than the measured one, by 1.4 eV on average."}, "notes": ["Whether the gap is direct is judged in the zone of the magnetic cell, which is twice as large as the crystal's primitive cell and folds its bands.", "Excitations within a partly filled d shell can absorb light far below this gap.", "The remaining notes are on the crystal's structure and ground state.", "r²SCAN can choose the wrong magnetic order, or give one to a crystal that really has none."], "values": {"band_gap_eV": 2.73, "gap_type": "indirect", "least_direct_gap_eV": 3.54, "sizes_of_the_largest_moments_within_atomic_spheres_μB": {"Cu": 0.67}}, "measured": ["The measured optical gap is about 2 eV, at the peak of the charge-transfer exciton, at an unstated temperature, from the optical absorption spectrum, taken here to be of the form with space group I4/mmm (quoted by Lövenich et al., arXiv:cond-mat/0103034, 2001).", "A measured optical gap includes the effect of vibrations, which usually narrow it, by as much as 1 eV in the widest gaps. The exciton's binding lowers it too, and only some calculations include that. It can lie above a calculated one where the gap is indirect or forbidden, or where it is read from a Tauc plot, which depends on the kind of transition that is assumed.", "Measured: optical gap 2.0 eV (roughly, at the peak of the charge-transfer exciton, at an unstated temperature, from the optical absorption spectrum).", "Measured: ordered moment 0.34 μB (K2NiF4 type, single crystal, for Cu, 10 K, neutron diffraction).", "Measured: ordered moment 0.34 μB (for Cu, neutron scattering).", "Measured: ordered moment 0.34 μB (for Cu, neutron diffraction)."], "structure": {"cell": {"a": 3.959, "c": 15.792}, "sites": [["Sr", "4e", 0, 0, 0.3933], ["Cu", "2a", 0, 0, 0], ["O", "4c", 0, 0.5, 0], ["Cl", "4e", 0, 0, 0.1822]], "relaxed_in": "r²SCAN", "starting_structure": "a measured one from the Crystallography Open Database"}, "ground_state": {"method": "r²SCAN", "program": "dft", "energy_above_hull_meV_per_atom": 0, "band_gap_eV": 0.58, "magnetic_order": "antiferromagnetic"}, "run_times": {"this_property": ["HSE06 single point with band energies (14 atoms, 36 k-points, bands at 5 k-points, spin-polarised): 40 s on 16 vCPUs (AMD EPYC)."]}}